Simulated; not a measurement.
{"step": "Ir(C2H4)2(acac)* → Ir(C2H4)2* + acac*", "covered_by": "Al*, 18 in the cell, or 11.2 a nm²", "abbreviations": {"acac": "acetylacetonate, C5H7O2"}, "face": "Ir(111)", "about": "Part of a network of reactions for the thermal atomic layer deposition of Ir on itself. The slab was cut from the crystal at rev-vdW-DF2's lattice (a = 3.859 Å), and is 11.1 Å thick, with its lowest 67% of atoms held. In rev-vdW-DF2's tests of this slab with Cl, CO and an adatom, a finer k-mesh than the energies' moved an energy of adsorption by up to 0.02 eV (1.0%), a wider cell (where the site was the same) by 0.05 eV (2.3%), and more held layers by 0.06 eV (2.9%), where the percentages are of those energies' mean size.", "method": "Plane-wave PAW DFT in our DFT code. rev-vdW-DF2 made the structures and vibrations, from starts that learned potentials proposed, and r²SCAN+rVV10, optB88-vdW and RPBE are single points on those structures. optB88-vdW is close kin to rev-vdW-DF2, so their agreement shows little. RPBE has no dispersion, so it binds large fragments too weakly, to the slab and to each other. A star marks what is adsorbed. Energies are electronic, with no zero-point energy unless they say so. PET-MAD ran with D3 dispersion. The slab is Ir150, with its lowest 100 atoms held, in a cell of 1.61 nm² by 30 Å, with a dipole correction. Its k-mesh is 2×2 shifted for structures and 3×3 shifted for energies, which are extrapolated from a Gaussian smearing of 0.2 eV. Each energy had a search for lower electronic states. rev-vdW-DF2's also tested for a magnet, and the other methods have spin only where it found one. In a bond or a structure the slab's atoms are marked (s) and the layer's (l), and z is from the slab's highest atom under the layer alone. Atoms count as bonded within 1.22 times the sum of their covalent radii plus 0.1 Å, and hollows of different stacking aren't told apart. Wavenumbers are with the slab held still, so by the reduced mass the stretch of a bond to one of its atoms is too low, by up to about half where that atom is much the lighter. The layer is held still too, so the stretch of a heavy atom's bond to one of its light atoms can be several times too low. The layer serves as the surface. Its atoms stay near their places in the lowest arrangement found in which all touch the slab, and none of the slab's moves by over about 1.8 Å. Each energy is taken against that layer alone. Whatever the equation names is added to the whole layer. Whether such a layer would form, or last at a process's temperature, isn't tested here. Each reactant and product is at its lowest found, in a cell of its own with the whole layer.", "the_layer_alone_in_rev-vdW-DF2": {"copies_by_their_bonds": {"Al to 3 Ir": 18}, "contacts_of_bonding_length_between_copies": {"Al–Al": 33}}, "search": "The learned potential PET-MAD began 32 scans, and refined the lowest. DFT tried 2 of its lowest paths, and a lower one may exist. Moves between sites are taken to be faster than the step.", "known_errors": ["Against 15 barriers of small molecules on Ru, Rh, Ir and NiAl, derived from measurements (three are those of functionals that match molecular beams, one of them RPBE), the mean absolute error was 0.41 eV (46% of the mean size) in rev-vdW-DF2, 0.50 (55%) in r²SCAN+rVV10, 0.35 (39%) in optB88-vdW and 0.16 (18%) in RPBE. On average rev-vdW-DF2 put the 7 from the gas 0.56 eV (77%) too low, the 5 splittings on the surface 0.29 eV (31%) too low and the 3 recombinations 0.28 eV (22%) too high. In rev-vdW-DF2, 29 differences between them of over 0.2 eV (0.87 on average) were 58% off, and 86% had the right sign. So rev-vdW-DF2 missed our pass mark (0.2 eV and 25%, with differences under 50% off and 85% right in sign). RPBE met it. Trends between faces are barely tested. No measured case had a halogen, a precursor or a large ligand, or was on Mo or a silicide.", "In all 26 whole reactions that were checked against tabulated enthalpies (of metal halides, carbonyls and RuO₄), all four methods put the way from the gaseous precursor to the film too far uphill, by a mean 1.6 to 1.9 eV a molecule (47% to 57% of the mean size). Their spread doesn't show this error, and how it's shared among the steps is unknown.", "That check is of clean faces. Among spectators only two values were checked, water's binding among O on Ru and CO's barrier to burning among O on Rh (with 0.44 of a layer, against the measured 0.5), and the mean absolute error was 0.18 eV (20% of the mean size) in rev-vdW-DF2, 0.33 (37%) in r²SCAN+rVV10, 0.18 (21%) in optB88-vdW and 0.27 (30%) in RPBE. These are too few for a pass.", "A lower arrangement may exist. A fragment that is no step's reactant has seldom had such a start.", "Of 161 random states and tops on covered faces, a search twice as long from another seed found one lower by over 0.1 eV for 29 (18%), by 1.12 eV at most, and only a higher one for 25. It found one for 1 of the 2 that had none.", "In 14 random cases with no spin in the narrower cells, VASP's r²SCAN+rVV10 gave the saddles' heights over their two ends within 0.008 eV of this program's on average (1.0% of their mean size), and 0.04 eV at worst."], "outcome": "The top is a saddle that was converged on DFT's forces, with a negative curvature along its mode. DFT relaxations from its two sides gave the structures before and after it. Those could stop at 0.05 eV/Å, so either may be a shelf and no true minimum. It's the highest point of a path of several stages, not all of which DFT followed. The reactants are still whole on both sides of this saddle, so it only changes how they're bound. ", "top_above_the_reactants_eV": {"covered": {"rev-vdW-DF2": 0.33, "r²SCAN+rVV10": 0.24, "optB88-vdW": 0.47, "RPBE": 0.22, "range": "0.25 eV, 79% of their mean size (0.23 eV without RPBE)"}}, "top_above_the_free_molecule_eV": {"covered": {"rev-vdW-DF2": -3.33, "r²SCAN+rVV10": -3.93, "optB88-vdW": -3.41, "RPBE": -1.07, "range": "2.86 eV, 97% of their mean size (0.60 eV without RPBE)", "signs": "agree"}, "clean": {"rev-vdW-DF2": -2.04, "r²SCAN+rVV10": -2.59, "optB88-vdW": -2.02, "RPBE": 0.65}}, "rise_of_the_top_from_the_clean_face_eV": {"rev-vdW-DF2": -1.28, "r²SCAN+rVV10": -1.34, "optB88-vdW": -1.38, "RPBE": -1.71, "range": "0.43 eV, 30% of their mean size (0.10 eV without RPBE)", "signs": "agree"}, "rates": {"about": "By transition-state theory, at kT/h over the highest in free energy of the top and the two sides, with no tunnelling, diffusion or count of equivalent paths. Where two fragments meet, a constant is per site, and is to be multiplied by both coverages. The adsorbate's atoms vibrate harmonically on a rigid slab, with imaginary modes and those under 50 cm⁻¹ raised to that, which understates the entropy of what is loosely bound. They leave out the layer's own vibrations and the entropy of its arrangements. The products apart have no energy here, so no rise to them is counted.", "°C": [200, 300, 400], "forward": {"rev-vdW-DF2_zero_point_change_to_the_top_eV": -0.02, "rev-vdW-DF2_prefactor_over_the_top_at_300_°C_per_s": "1.8e+13", "log10_rate_constant_per_s": {"rev-vdW-DF2": [9.9, 10.5, 11.0], "r²SCAN+rVV10": [10.8, 11.3, 11.6], "optB88-vdW": [8.4, 9.3, 9.9], "RPBE": [11.0, 11.5, 11.8], "range": [2.6, 2.2, 1.9], "range_without_RPBE": [2.4, 2.0, 1.7]}}, "from_the_gas": {"about": "Of an ideal gas that is trapped at every collision, and then either leaves or takes this step, on 15 sites a nm².", "collisions_per_site_and_s_at_10_Pa": [4300.0, 3900.0, 3600.0], "log10_chance_per_collision": {"rev-vdW-DF2": [0.0, 0.0, 0.0], "r²SCAN+rVV10": [0.0, 0.0, 0.0], "optB88-vdW": [0.0, 0.0, 0.0], "RPBE": [0.0, 0.0, -0.3], "range": [0.0, 0.0, 0.3], "range_without_RPBE": [0.0, 0.0, 0.0]}}}, "in_rev-vdW-DF2": {"apart": {"Ir(C2H4)2(acac)*": "Ir to 1 Al; O to 2 Al; C to 1 Al (×2); O to 1 Al"}, "along_the_path": {"before": {"eV_against_the_top_on_the_structures_mesh": -0.12, "parting_Ir1–O27_Å": 2.19, "bonded": "Ir to 3 Al; O to 2 Al; O to 1 Al"}, "top": {"eV_against_the_top_on_the_structures_mesh": 0.0, "parting_Ir1–O27_Å": 2.31, "bonded": "Ir to 3 Al; O to 2 Al; C to 1 Al; O to 1 Al"}, "after": {"eV_against_the_top_on_the_structures_mesh": -0.63, "parting_Ir1–O27_Å": 3.29, "bonded": "Ir to 3 Al; C to 1 Al (×2); O to 2 Al; O to 1 Al"}}, "at_the_top": {"bonds_to_the_slab_Å": {"Ir1–Al(l)": [2.55, 2.63, 2.93], "O19–Al(l)": [1.85, 1.86], "C20–Al(l)": [2.23], "O27–Al(l)": [1.87]}, "own_bonds_Å": {"Ir1–C2": 2.12, "Ir1–C5": 2.16, "C2–C5": 1.44, "Ir1–C8": 2.27, "Ir1–C11": 2.19, "C8–C11": 1.43, "Ir1–C18": 2.18, "C14–C18": 1.52, "C18–O19": 1.51, "C18–C20": 1.55, "C20–C22": 1.4, "C22–C23": 1.48, "Ir1–O27": 2.31, "C22–O27": 1.34}, "bader_charge_e": -3.13, "bader_charges_e": {"Ir1": -0.49, "C2": -0.12, "C5": -0.09, "C8": -0.27, "C11": -0.1, "C14": 0.04, "C18": 0.22, "O19": -1.45, "C20": -0.41, "C22": 0.56, "C23": 0.01, "O27": -1.3}, "work_function_eV": {"the_layer_alone": 4.57, "with_it": 3.73}, "wavenumbers_cm-1": "23i 57 69 79 89 103 134 146 169 179 191 200 208 244 262 282 296 320 351 361 375 425 430 435 464 499 517 526 581 599 701 741 787 813 818 832 870 879 892 914 927 964 973 978 986 1004 1017 1046 1078 1140 1159 1164 1188 1192 1278 1334 1348 1385 1396 1403 1415 1431 1439 1447 1453 1470 2896 2911 2920 2963 2966 2969 2986 3018 3026 3035 3036 3044 3045 3111 3131", "structure_Å": "Ir1 0.00 0.00 4.10; C2 1.71 -1.16 4.56; H3 1.59 -2.23 4.32; H4 2.66 -0.76 4.20; C5 1.17 -0.65 5.79; H6 1.71 0.17 6.27; H7 0.65 -1.31 6.49; C8 1.13 1.95 4.32; H9 2.17 1.80 4.64; H10 1.04 2.77 3.59; C11 0.09 1.83 5.29; H12 0.33 1.70 6.35; H13 -0.85 2.37 5.11; C14 -1.16 -2.64 5.52; H15 -1.45 -2.06 6.41; H16 -1.85 -3.50 5.43; H17 -0.15 -3.05 5.66; C18 -1.24 -1.79 4.26; O19 -0.84 -2.74 3.16; C20 -2.71 -1.35 4.10; H21 -3.44 -2.00 4.61; C22 -2.97 0.02 4.25; C23 -4.10 0.61 5.02; H24 -4.91 -0.11 5.18; H25 -3.69 0.91 6.01; H26 -4.48 1.52 4.54; O27 -2.10 0.90 3.74; Al(l) -1.67 1.02 1.93; Al(l) 1.14 0.87 1.99; Al(l) -0.11 -1.53 1.96; Al(l) -1.58 -3.94 1.95; Al(l) -3.34 -1.56 1.97"}}, "notes": ["The two faces' tops are bound in unlike ways, so their difference includes a change of path."], "doubts": ["Some of these results are doubtful; see the notes after them."], "notes_on_the_results": {"doubts": ["Ir(C2H4)2(acac)* moves an atom of the slab or the layer by 1.28 Å, so it doesn't simply lie on the face as that was cut.", "In rev-vdW-DF2 1 of 4 starts of Ir(C2H4)2(acac)* didn't stay as they were. The lowest of those became Ir(CH3CCHC(CH3)O)(C2H4)2* + O*, 1.38 eV below the given state, which may be short-lived.", "The top moves an atom of the slab or the layer by 1.28 Å, so it doesn't simply lie on the face as that was cut."]}, "run_times": ["a search for a fragment's layers with the learned potential PET-MAD (181 atoms): 2,520 s on 16 vCPUs (AMD EPYC).", "anneals by molecular dynamics, and relaxations with a learned potential, and not DFT (168 atoms): 87 s on one shared H100.", "relaxations with a learned potential, and not DFT (168 atoms): 2 s on one shared H100.", "rev-vdW-DF2 relaxation of a slab in our DFT code, 5 runs (168 atoms): 169 to 457 s each on 16 vCPUs (AMD EPYC, Intel Xeon).", "a run of our DFT code that needed more memory, 3 runs (168 to 195 atoms): 256 to 386 s each on 16 vCPUs (AMD EPYC, Intel Xeon).", "rev-vdW-DF2 single point on a slab in our DFT code, with a search for lower electronic states, 3 runs (168 to 195 atoms): 1,235 to 1,448 s each on 32 vCPUs (AMD EPYC, Intel Xeon).", "a search for a fragment's poses with the learned potential PET-MAD (195 atoms): 3,962 s on 16 vCPUs (Intel Xeon).", "a search for a step's saddles with the learned potential PET-MAD (195 atoms): 3,757 s on 16 vCPUs (Intel Xeon).", "rev-vdW-DF2 search for a saddle and its ends in our DFT code, with the learned potential PET-MAD choosing the steps (195 atoms): 12,060 s on 16 vCPUs (AMD EPYC).", "r²SCAN+rVV10 single point on a slab in our DFT code, with a search for lower electronic states, 2 runs (168 to 195 atoms): 1,509 to 1,548 s each on 16 vCPUs (Intel Xeon).", "optB88-vdW single point on a slab in our DFT code, with a search for lower electronic states, 2 runs (168 to 195 atoms): 177 to 470 s each on 16 vCPUs (AMD EPYC, Intel Xeon).", "RPBE single point on a slab in our DFT code, with a search for lower electronic states, 2 runs (168 to 195 atoms): 212 to 310 s each on 16 vCPUs (Intel Xeon).", "rev-vdW-DF2 single point on a slab in our DFT code, with a search for lower electronic states (168 atoms): 373 s on 16 vCPUs (Intel Xeon).", "rev-vdW-DF2 force constants of an adsorbate by finite differences in our DFT code, 5 runs (195 atoms): 1,800 to 3,522 s each on 16 vCPUs (AMD EPYC, Intel Xeon)."]}